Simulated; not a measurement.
{"formula": "LaBiV2O8", "space_group": "I-4m2", "property": "dielectric response", "method": {"name": "r²SCAN perturbation theory, at 0 K", "program": "dft", "known_error": "In our tests of r²SCAN on salts of Pb or Bi, without spin–orbit coupling, the static permittivity was typically 17% from the measured one and up to 68% (12 crystals), and no electronic permittivity under 10 was compared with a measurement."}, "notes": ["The indices and the reflectance, at normal incidence, hold well below the gap and above the vibrations, and the polarisability is by Clausius and Mossotti's relation. A single permittivity is a mean over directions, and the single index and the reflectance follow from the mean electronic permittivity. The principal indices are listed lowest first, and the birefringence is their spread.", "Tensors have x along a and y in the plane of a and b, and a Born tensor is that of the atom at its site's listed position, with a row for each direction of the field. An element's sites are numbered in the structure's order.", "The listed frequencies are harmonic, at Γ and transverse, with each degenerate set given once. Stability away from Γ wasn't calculated.", "The static permittivity is for a cell that keeps its shape, so it leaves out any part from a piezoelectric strain.", "The remaining notes are on the crystal's structure and ground state.", "With spin–orbit coupling a gap in r²SCAN is usually too narrow, so it needn't be nearer the real one than the gap without."], "structure": {"cell": {"a": 7.389, "c": 6.494}, "sites": [["La", "2a", 0, 0, 0], ["Bi", "2c", 0, 0.5, 0.25], ["V", "2b", 0, 0, 0.5], ["V", "2d", 0, 0.5, 0.75], ["O", "8i", 0.1804, 0, 0.6656], ["O", "8i", 0.323, 0, 0.0799]], "relaxed_in": "r²SCAN", "starting_structure": "a calculated one from the Materials Project"}, "values": {"static_permittivity": 44.4, "electronic_permittivity": 4.59, "ionic_permittivity": 39.8, "refractive_index": 2.14, "principal_refractive_indices": [2.05, 2.05, 2.318], "birefringence": 0.268, "reflectance_below_the_gap": 0.132, "electronic_polarisability_Å3_per_formula_unit": 23.1, "static_permittivity_tensor": [[39.0, 0, 0], [0, 39.0, 0], [0, 0, 55.1]], "electronic_permittivity_tensor": [[4.2, 0, 0], [0, 4.2, 0], [0, 0, 5.37]], "born_charges_e": [{"site": "La", "mean": 4.66, "tensor": [[4.48, 0, 0], [0, 4.48, 0], [0, 0, 5.03]]}, {"site": "Bi", "mean": 5.72, "tensor": [[5.23, 0, 0], [0, 5.23, 0], [0, 0, 6.69]]}, {"site": "V1", "mean": 4.15, "tensor": [[3.69, 0, 0], [0, 3.69, 0], [0, 0, 5.07]]}, {"site": "V2", "mean": 3.85, "tensor": [[3.06, 0, 0], [0, 3.06, 0], [0, 0, 5.43]]}, {"site": "O1", "mean": -2.32, "tensor": [[-3.76, 0, -1.49], [0, -0.65, 0], [-1.44, 0, -2.55]]}, {"site": "O2", "mean": -2.27, "tensor": [[-3.1, 0, -0.85], [0, -0.72, 0], [-1.55, 0, -3.0]]}], "infrared_active_frequencies_cm-1": [59, 64, 111, 151, 152, 214, 226, 240, 293, 362, 425, 444, 751, 780, 789, 792], "permittivity_that_each_adds": [18.4, 11.9, 1.13, 3.23, 1.95, 0.01, 0.59, 0.77, 0.0, 0.0, 0.03, 0.0, 0.97, 0.7, 0.12, 0.0], "other_optical_frequencies_cm-1": [76, 156, 260, 326, 363, 435, 860, 889], "highest_polar_longitudinal_frequency_cm-1": 937}, "ground_state": {"method": "r²SCAN", "program": "dft", "energy_above_hull_meV_per_atom": 7, "magnetic_order": "none"}, "notes_on_the_results": {"notes": ["Of the 39.8 that the ions add to the mean permittivity, 18.4 comes from the vibration at 59 cm⁻¹ (kinetic energy 57% Bi, 22% O and 11% V), 11.9 from that at 64 cm⁻¹ (62% Bi, 18% La and 16% O) and 3.23 from that at 151 cm⁻¹ (47% O, 31% La and 22% V). The polar vibrations' mean frequency, weighted by what each adds and taken over inverse squares, is 68 cm⁻¹.", "The lowest optical vibration's kinetic energy is 57% Bi, 22% O and 11% V, and the highest one's 100% O.", "The remaining notes are on the crystal's structure and ground state.", "Without spin–orbit coupling, a wide gap in r²SCAN of an oxide of Bi is typically within about 10% of the measured edge of absorption."]}, "run_times": {"this_property": ["r²SCAN DFPT Γ-point phonons, permittivity and Born charges with their ground state (12 atoms, 45 k-points, further k-points of its own for the field's response): 19 s on 16 vCPUs (AMD EPYC).", "r²SCAN DFPT Γ-point phonons with their ground state (12 atoms, 192 k-points): 55 s on 16 vCPUs (AMD EPYC).", "Together these used 20 vCPU-minutes."]}}